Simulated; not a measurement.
{"formula": "ZnBeTe2", "space_group": "Pmn2_1", "property": "shifts of the vibrations at Γ with pressure", "method": {"name": "harmonic modes at Γ, from force constants by displacements in r²SCAN+rVV10, in cells with 2% less and more volume, with the shape and atoms relaxed", "program": "The DFT code, with our own scripts for the modes and their slopes", "known_error": "In our tests on 14 insulators without moments, half of 62 measured slopes, all under 10 cm⁻¹ per GPa, were met within 0.4, and nine in ten within 1.1."}, "notes": ["A Grüneisen parameter is −d ln ν/d ln V, and a slope is that times the frequency over the bulk modulus, both at zero pressure and 0 K.", "In our tests, two codes' Grüneisen parameters differed by up to 0.15 for lines above 170 cm⁻¹, and mostly by up to 0.4 for those from 90 to 150, and none under 90 was compared. For a line near 90 cm⁻¹ that pressure softens fast, they were −5.9 and −4.4.", "Polar modes are taken at their transverse frequencies.", "The values leave out spin–orbit coupling.", "The remaining notes are on the crystal's structure and ground state.", "The gap in r²SCAN+rVV10 is typically 20 to 30% too narrow, by our tests.", "With spin–orbit coupling a gap in r²SCAN+rVV10 is usually too narrow, so it needn't be nearer the real one than the gap without."], "values": {"highest_mode_slope_cm-1_per_GPa": 10.7, "highest_mode_gruneisen_parameter": 1.23, "least_gruneisen_parameter_of_modes_from_50_cm-1": -0.9, "modes": [{"frequency_cm-1": 54, "symmetry": "A2", "allowed_in": "Raman", "gruneisen_parameter": -0.9, "slope_cm-1_per_GPa": -0.9, "kinetic_energy_and_motion": "Te 60%, Zn 40%"}, {"frequency_cm-1": 64, "symmetry": "B1", "allowed_in": "Raman and infrared", "gruneisen_parameter": -0.3, "slope_cm-1_per_GPa": -0.3, "kinetic_energy_and_motion": "Te 79%, Zn 17%"}, {"frequency_cm-1": 69, "symmetry": "A1", "allowed_in": "Raman and infrared", "gruneisen_parameter": -0.6, "slope_cm-1_per_GPa": -0.8, "kinetic_energy_and_motion": "Te 61%, Zn 38%"}, {"frequency_cm-1": 88, "symmetry": "A2", "allowed_in": "Raman", "gruneisen_parameter": -0.2, "slope_cm-1_per_GPa": -0.4, "kinetic_energy_and_motion": "Te 93%"}, {"frequency_cm-1": 91, "symmetry": "B2", "allowed_in": "Raman and infrared", "gruneisen_parameter": 0.4, "slope_cm-1_per_GPa": 0.7, "kinetic_energy_and_motion": "Te 69%, Zn 29%"}, {"frequency_cm-1": 100, "symmetry": "A1", "allowed_in": "Raman and infrared", "gruneisen_parameter": 0.4, "slope_cm-1_per_GPa": 0.8, "kinetic_energy_and_motion": "Te 82%"}, {"frequency_cm-1": 126, "symmetry": "B2", "allowed_in": "Raman and infrared", "gruneisen_parameter": 1.1, "slope_cm-1_per_GPa": 2.4, "kinetic_energy_and_motion": "Te 86%"}, {"frequency_cm-1": 127, "symmetry": "A1", "allowed_in": "Raman and infrared", "gruneisen_parameter": 1.1, "slope_cm-1_per_GPa": 2.4, "kinetic_energy_and_motion": "Te 94%"}, {"frequency_cm-1": 153, "symmetry": "B2", "allowed_in": "Raman and infrared", "gruneisen_parameter": 1.2, "slope_cm-1_per_GPa": 3.4, "kinetic_energy_and_motion": "Te 100%"}, {"frequency_cm-1": 182, "symmetry": "A1", "allowed_in": "Raman and infrared", "gruneisen_parameter": 1.95, "slope_cm-1_per_GPa": 6.3, "kinetic_energy_and_motion": "Zn 63%, Te 37%"}, {"frequency_cm-1": 185, "symmetry": "B2", "allowed_in": "Raman and infrared", "gruneisen_parameter": 1.73, "slope_cm-1_per_GPa": 5.7, "kinetic_energy_and_motion": "Zn 68%, Te 32%"}, {"frequency_cm-1": 186, "symmetry": "A2", "allowed_in": "Raman", "gruneisen_parameter": 1.58, "slope_cm-1_per_GPa": 5.2, "kinetic_energy_and_motion": "Zn 58%, Te 42%"}, {"frequency_cm-1": 187, "symmetry": "B1", "allowed_in": "Raman and infrared", "gruneisen_parameter": 1.41, "slope_cm-1_per_GPa": 4.7, "kinetic_energy_and_motion": "Zn 63%, Te 37%"}, {"frequency_cm-1": 194, "symmetry": "A1", "allowed_in": "Raman and infrared", "gruneisen_parameter": 1.53, "slope_cm-1_per_GPa": 5.3, "kinetic_energy_and_motion": "Zn 59%, Te 41%"}, {"frequency_cm-1": 195, "symmetry": "B2", "allowed_in": "Raman and infrared", "gruneisen_parameter": 1.39, "slope_cm-1_per_GPa": 4.8, "kinetic_energy_and_motion": "Zn 69%, Te 31%"}, {"frequency_cm-1": 387, "symmetry": "A2", "allowed_in": "Raman", "gruneisen_parameter": 2.27, "slope_cm-1_per_GPa": 15.7, "kinetic_energy_and_motion": "Be 95%; stretches Be–Te"}, {"frequency_cm-1": 416, "symmetry": "B1", "allowed_in": "Raman and infrared", "gruneisen_parameter": 1.92, "slope_cm-1_per_GPa": 14.2, "kinetic_energy_and_motion": "Be 94%; stretches Be–Te"}, {"frequency_cm-1": 423, "symmetry": "A1", "allowed_in": "Raman and infrared", "gruneisen_parameter": 1.68, "slope_cm-1_per_GPa": 12.7, "kinetic_energy_and_motion": "Be 95%; stretches Be–Te"}, {"frequency_cm-1": 446, "symmetry": "B2", "allowed_in": "Raman and infrared", "gruneisen_parameter": 1.39, "slope_cm-1_per_GPa": 11.0, "kinetic_energy_and_motion": "Be 96%; stretches Be–Te"}, {"frequency_cm-1": 451, "symmetry": "A1", "allowed_in": "Raman and infrared", "gruneisen_parameter": 1.39, "slope_cm-1_per_GPa": 11.2, "kinetic_energy_and_motion": "Be 96%; stretches Be–Te"}, {"frequency_cm-1": 487, "symmetry": "B2", "allowed_in": "Raman and infrared", "gruneisen_parameter": 1.23, "slope_cm-1_per_GPa": 10.7, "kinetic_energy_and_motion": "Be 99%; stretches Be–Te"}], "bulk_modulus_GPa": 56, "percent_change_of_axes_for_1_percent_of_volume": {"a": 0.36, "b": 0.32, "c": 0.32}}, "structure": {"cell": {"a": 4.134, "b": 8.298, "c": 5.859}, "sites": [["Zn", "2a", 0, 0.1342, 0], ["Be", "2a", 0, 0.6169, 0.0014], ["Te", "2a", 0, 0.3887, 0.2672], ["Te", "2a", 0, 0.8625, 0.229]], "relaxed_in": "r²SCAN+rVV10", "starting_structure": "a calculated one from the Alexandria database"}, "ground_state": {"method": "r²SCAN+rVV10", "program": "dft", "energy_above_hull_meV_per_atom": 13, "magnetic_order": "none"}, "notes_on_the_results": {"notes": ["A separate calculation of its harmonic spectrum, by frozen waves, found no imaginary mode at its own wavevectors."]}, "run_times": {"this_property": ["r²SCAN+rVV10 relaxation in a fixed cell, 6 runs (8 atoms, 210 k-points): from 8 s (1 step) to 20 s (4 steps) on 16 vCPUs, summing to 81 s.", "r²SCAN+rVV10 finite-difference Γ-point phonons with their ground state, 3 runs (8 atoms, 80 k-points): 41 to 67 s each on 16 vCPUs (AMD EPYC), summing to 2.5 min.", "Together these used 62 vCPU-minutes."]}}